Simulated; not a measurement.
{"material": "amorphous SiO₂/largely crystalline HfO₂ with an oxide layer of 75% Te and 25% Ga", "family": "dipole layers between amorphous silica and largely crystalline hafnia", "design": {"dopant": "Ga", "codopant": "Te", "share": 75}, "added_cations_1e14_per_cm2": {"Ga": 1.81, "Te": 5.44}, "method": "Learned potentials made this structure. NEP89 quenched the two films, and PET-MAD relaxed them, and then, with every mass set to 25 u, melted the middle of the stack at 5000 K, held it at 3200 K for 4.5 ps, cooled it to 1400 K in 9 ps and then to 100 K, and relaxed it. r²SCAN at 500 eV (PAW, Γ point, dipole correction) then relaxed it for up to 12 steps, towards 0.12 eV/Å. Atoms tagged 0 stayed where the potentials put them, and those tagged 2 moved as one body. The undoped stacks' and crystalline oxides' values were calculated beforehand in the DFT code, with the same PAW files. A threshold shift is the vacuum step of a blank, which is the same stack with a layer of HfO₂, less this stack's.", "check_against_measurements": "This method missed its check: for six elements, differences between mean shifts were 0.32 V off, where 0.25 was allowed and predicting no change gives 0.44. That supports a large change's direction, and not its size. The other quantities are unchecked. No measured shift was compared for Ga. No measured shift was compared for Te.", "limits": "There is no silicon channel, gate metal or fixed charge, and the layer was put at the interface by hand. The potentials have no explicit long-range electrostatics. PET-MAD's energies favour large dipoles more than r²SCAN's do, so it probably exaggerates differences between layers. The slab's free faces can set its gap. The melt's height is fixed by an assumed volume for each oxide, which the added thickness mostly repeats.", "note": "This is one small glass. Its step scatters from glass to glass by 0.6 to 1.2 V, depending on the layer, so only the mean of many is a prediction. A state's shares are as the DFT code divides it among the atoms, and another division would give other shares.", "zero_of_the_shifts": "The blank only adds HfO₂ to HfO₂, which should shift nothing, yet its vacuum step lies 0.26 ± 0.05 V from that of the stack with no layer, for an unknown cause. So the zero of these shifts is unsure by about that much, and those from the blank were mostly more negative than the measured ones.", "threshold_shift_of_all_cells_V": {"mean": -0.64, "standard_error": 0.068, "cells": 127, "mean_from_the_stack_with_no_layer": -0.374}, "r2SCAN": {"vacuum_step_hafnia_less_silica_eV": 0.369, "slab_gap_eV": 2.93, "highest_filled_state_shares": {"O": 0.95, "Si": 0.0, "Hf": 0.05, "Te": 0.0, "Ga": 0.0}, "lowest_empty_state_shares": {"O": 0.45, "Si": 0.04, "Hf": 0.03, "Te": 0.48, "Ga": 0.0}, "threshold_shift_V": -1.165, "largest_force_left_eV_per_angstrom": 0.105, "dopants": {"Ga": {"effective_coordination_number": 4.41, "oxygen_bond_angstrom": 1.912, "share_of_its_oxygens_on_Si": 0.0, "share_of_its_oxygens_on_Hf": 0.89}, "Te": {"effective_coordination_number": 3.21, "oxygen_bond_angstrom": 1.917, "share_of_its_oxygens_on_Si": 0.28, "share_of_its_oxygens_on_Hf": 0.56}}, "Si_O_Si_bridges": 45, "oxygens_on_one_Si": 6, "O_O_bonds": 0}, "structure_from_the_learned_potentials": {"cell_angstrom": [10.5, 10.5, 30.0], "elements": "O Si O O Si O O O Si O O O Si Si O O Si O O Si Si Si O O O O O O O Si Si O O Si O Si Si O Si O O O O O O O Si O O Si O Si O Si O Si O O O Si O O O Si O O Si Si O O O O O O Hf O O Hf O Hf O Hf O O Hf O O O O O O Hf O O Hf Hf O O Hf O Hf O O O O O O Hf Hf Hf O Hf O Hf Hf O Hf O O O O Hf O O O Hf Hf O O Hf O O O Hf O O Hf O O O Hf O O O O O Te O Ga Te O Te O O Ga Te O O O Te Te O O O O O O", "tags": "11101001111001111000000001101101110011010000100011111010011010010000101122212222121121212211212111112211211111222112112211221221122212111222122111111111111111111111111", "positions_angstrom": [[0.475, 8.702, 12.512], [9.648, 9.581, 12.246], [5.929, 6.087, 9.324], [5.727, 4.44, 7.49], [6.047, 8.037, 11.31], [9.86, 3.636, 6.09], [4.069, 10.345, 7.828], [0.194, 5.961, 12.434], [0.551, 1.719, 12.005], [6.77, 3.742, 9.738], [7.381, 7.834, 10.413], [3.89, 1.062, 5.486], [5.192, 7.603, 6.274], [7.586, 3.53, 12.272], [0.614, 4.836, 10.137], [3.163, 5.842, 9.383], [1.527, 6.057, 9.48], [2.062, 2.992, 5.839], [9.553, 6.292, 6.248], [6.739, 4.906, 8.647], [4.602, 10.347, 6.283], [10.162, 10.208, 6.716], [0.714, 2.523, 8.026], [4.682, 3.587, 5.402], [3.867, 2.398, 7.745], [8.508, 8.963, 13.208], [2.079, 1.499, 12.458], [0.279, 1.008, 5.918], [8.716, 2.016, 9.217], [8.462, 8.642, 9.548], [3.622, 2.554, 6.125], [1.374, 7.277, 10.546], [3.67, 3.418, 11.276], [6.937, 8.577, 13.454], [6.201, 0.14, 6.451], [4.479, 6.776, 9.118], [1.139, 7.284, 12.169], [0.592, 1.507, 10.414], [4.22, 1.172, 8.77], [3.412, 1.113, 10.162], [7.399, 4.626, 5.514], [4.439, 8.884, 5.576], [8.222, 4.952, 7.961], [5.248, 6.187, 5.479], [5.867, 1.371, 9.25], [1.017, 6.368, 7.955], [5.783, 4.693, 5.897], [9.318, 7.638, 8.584], [2.595, 7.198, 12.917], [10.285, 4.657, 11.561], [4.602, 1.38, 12.663], [3.456, 1.813, 11.645], [10.031, 0.629, 12.633], [8.778, 4.847, 6.414], [6.579, 8.771, 14.99], [7.301, 9.563, 6.954], [8.658, 9.953, 6.175], [0.224, 3.276, 12.304], [6.414, 7.159, 12.693], [10.303, 7.266, 7.339], [7.418, 2.116, 11.468], [10.142, 0.188, 8.27], [4.367, 7.405, 7.644], [7.187, 2.174, 9.832], [7.586, 9.566, 8.556], [0.325, 8.695, 6.686], [10.347, 1.604, 9.037], [0.586, 2.57, 6.411], [8.654, 4.54, 11.525], [6.732, 8.081, 6.551], [9.296, 9.495, 10.654], [4.69, 7.822, 10.414], [8.787, 9.456, 22.584], [5.288, 6.733, 22.783], [1.788, 8.207, 24.169], [0.13, 3.204, 19.8], [3.53, 1.811, 24.592], [0.034, 0.371, 23.062], [5.281, 4.204, 22.586], [0.034, 5.62, 23.07], [2.908, 2.998, 19.698], [5.29, 8.206, 24.173], [3.623, 0.205, 20.989], [4.865, 2.267, 18.095], [7.036, 0.369, 23.07], [7.128, 5.349, 20.879], [7.033, 1.809, 24.598], [7.036, 10.377, 20.894], [0.038, 9.502, 24.536], [1.786, 6.732, 22.781], [0.847, 7.091, 14.747], [8.607, 4.099, 20.356], [1.784, 1.483, 22.777], [1.823, 2.104, 17.2], [8.782, 2.956, 24.174], [1.866, 9.625, 20.503], [10.434, 6.773, 17.237], [3.516, 5.307, 20.958], [10.268, 6.703, 19.236], [5.087, 5.011, 18.734], [1.782, 2.955, 24.17], [7.041, 9.502, 24.546], [10.403, 5.466, 20.951], [3.271, 8.242, 20.431], [3.537, 7.063, 24.592], [7.561, 2.681, 19.41], [2.147, 0.124, 18.737], [6.284, 9.231, 17.103], [0.671, 1.565, 18.839], [3.656, 0.777, 17.502], [0.034, 1.808, 24.594], [3.535, 5.62, 23.068], [8.786, 6.733, 22.782], [2.48, 3.382, 15.697], [1.709, 4.423, 20.51], [8.784, 1.486, 22.78], [3.762, 6.653, 19.394], [8.68, 5.396, 18.845], [3.54, 9.505, 24.544], [0.039, 7.06, 24.597], [0.173, 0.407, 20.782], [8.813, 9.659, 20.056], [5.293, 9.454, 22.588], [5.286, 1.482, 22.784], [9.446, 0.765, 18.447], [8.788, 8.206, 24.17], [7.035, 5.618, 23.071], [5.612, 7.543, 19.96], [6.507, 4.727, 15.66], [3.535, 0.369, 23.067], [7.025, 4.251, 24.547], [1.792, 9.454, 22.583], [4.94, 10.012, 18.564], [5.282, 2.957, 24.172], [3.821, 7.176, 17.498], [0.329, 8.58, 19.691], [5.224, 9.454, 20.48], [8.776, 4.206, 22.589], [7.039, 7.059, 24.598], [1.782, 4.204, 22.587], [5.092, 5.903, 16.62], [0.027, 4.251, 24.543], [3.53, 4.254, 24.544], [8.565, 7.662, 20.048], [3.633, 4.481, 16.638], [0.779, 4.428, 15.623], [7.005, 2.962, 15.308], [3.593, 1.564, 15.41], [7.854, 1.605, 17.918], [4.745, 0.336, 14.378], [8.187, 3.281, 13.78], [2.91, 7.907, 14.736], [6.142, 9.432, 12.215], [7.673, 9.428, 18.473], [7.148, 6.618, 19.355], [10.152, 5.948, 15.592], [8.378, 2.875, 16.56], [3.584, 9.503, 13.64], [1.743, 5.945, 19.196], [4.298, 4.778, 12.49], [4.848, 3.331, 19.672], [6.573, 7.079, 17.509], [6.792, 0.677, 16.74], [4.345, 9.84, 16.183], [4.366, 6.702, 14.815], [6.096, 4.143, 12.607], [3.44, 3.966, 13.901]]}, "structure_after_r2SCAN": {"cell_angstrom": [10.5, 10.5, 30.0], "elements": "O Si O O Si O O O Si O O O Si Si O O Si O O Si Si Si O O O O O O O Si Si O O Si O Si Si O Si O O O O O O O Si O O Si O Si O Si O Si O O O Si O O O Si O O Si Si O O O O O O Hf O O Hf O Hf O Hf O O Hf O O O O O O Hf O O Hf Hf O O Hf O Hf O O O O O O Hf Hf Hf O Hf O Hf Hf O Hf O O O O Hf O O O Hf Hf O O Hf O O O Hf O O Hf O O O Hf O O O O O Te O Ga Te O Te O O Ga Te O O O Te Te O O O O O O", "tags": "11101001111001111000000001101101110011010000100011111010011010010000101122212222121121212211212111112211211111222112112211221221122212111222122111111111111111111111111", "positions_angstrom": [[0.563, 8.708, 12.452], [9.715, 9.552, 12.223], [5.915, 6.067, 9.33], [5.727, 4.44, 7.49], [6.085, 8.009, 11.264], [9.86, 3.636, 6.09], [4.069, 10.345, 7.828], [0.203, 5.941, 12.383], [0.582, 1.698, 12.01], [6.772, 3.726, 9.717], [7.402, 7.787, 10.351], [3.89, 1.062, 5.486], [5.192, 7.603, 6.274], [7.643, 3.446, 12.242], [0.654, 4.789, 10.111], [3.173, 5.83, 9.365], [1.537, 6.036, 9.472], [2.062, 2.992, 5.839], [9.553, 6.292, 6.248], [6.739, 4.906, 8.647], [4.602, 10.347, 6.283], [10.162, 10.208, 6.716], [0.714, 2.523, 8.026], [4.682, 3.587, 5.402], [3.867, 2.398, 7.745], [8.602, 8.869, 13.165], [2.113, 1.467, 12.436], [0.279, 1.008, 5.918], [8.715, 2.024, 9.15], [8.475, 8.644, 9.54], [3.622, 2.554, 6.125], [1.372, 7.248, 10.524], [3.737, 3.345, 11.184], [7.032, 8.487, 13.387], [6.201, 0.14, 6.451], [4.479, 6.776, 9.118], [1.181, 7.253, 12.165], [0.573, 1.506, 10.415], [4.22, 1.172, 8.77], [3.386, 1.052, 10.13], [7.399, 4.626, 5.514], [4.439, 8.884, 5.576], [8.222, 4.952, 7.961], [5.248, 6.187, 5.479], [5.861, 1.368, 9.223], [1.017, 6.368, 7.955], [5.783, 4.693, 5.897], [9.318, 7.638, 8.584], [2.685, 7.162, 12.803], [10.322, 4.618, 11.534], [4.66, 1.29, 12.563], [3.485, 1.76, 11.608], [10.067, 0.601, 12.632], [8.778, 4.847, 6.414], [6.665, 8.642, 14.912], [7.301, 9.563, 6.954], [8.658, 9.953, 6.175], [0.282, 3.26, 12.305], [6.47, 7.097, 12.61], [10.303, 7.266, 7.339], [7.461, 2.052, 11.408], [10.142, 0.188, 8.27], [4.367, 7.405, 7.644], [7.195, 2.158, 9.793], [7.586, 9.566, 8.556], [0.325, 8.695, 6.686], [10.347, 1.604, 9.037], [0.586, 2.57, 6.411], [8.697, 4.464, 11.48], [6.732, 8.081, 6.551], [9.312, 9.491, 10.64], [4.71, 7.84, 10.384], [8.963, 9.36, 22.397], [5.464, 6.637, 22.596], [1.965, 8.111, 23.982], [0.304, 3.106, 19.637], [3.706, 1.715, 24.406], [0.211, 0.274, 22.876], [5.457, 4.107, 22.399], [0.211, 5.523, 22.883], [3.09, 2.906, 19.507], [5.466, 8.11, 23.986], [3.8, 0.122, 20.794], [5.065, 2.199, 17.938], [7.212, 0.273, 22.883], [7.309, 5.255, 20.681], [7.21, 1.712, 24.411], [7.215, 10.281, 20.724], [0.214, 9.406, 24.349], [1.962, 6.636, 22.594], [0.951, 7.063, 14.562], [8.803, 4.0, 20.188], [1.96, 1.387, 22.59], [1.995, 2.04, 17.059], [8.958, 2.859, 23.987], [2.051, 9.53, 20.326], [10.6, 6.761, 17.053], [3.706, 5.185, 20.752], [10.448, 6.619, 19.058], [5.27, 4.933, 18.552], [1.958, 2.859, 23.983], [7.217, 9.406, 24.359], [10.586, 5.38, 20.761], [3.449, 8.143, 20.28], [3.713, 6.967, 24.406], [7.768, 2.562, 19.272], [2.312, 0.015, 18.549], [6.44, 9.143, 17.004], [0.841, 1.466, 18.685], [3.82, 0.716, 17.37], [0.21, 1.712, 24.407], [3.712, 5.524, 22.881], [8.963, 6.637, 22.595], [2.63, 3.316, 15.578], [1.877, 4.335, 20.326], [8.961, 1.39, 22.594], [3.94, 6.57, 19.236], [8.896, 5.292, 18.658], [3.716, 9.409, 24.357], [0.215, 6.964, 24.41], [0.354, 0.315, 20.6], [9.01, 9.56, 19.919], [5.469, 9.357, 22.401], [5.462, 1.386, 22.597], [9.647, 0.669, 18.243], [8.965, 8.11, 23.984], [7.211, 5.522, 22.884], [5.794, 7.471, 19.768], [6.709, 4.688, 15.517], [3.711, 0.273, 22.88], [7.201, 4.155, 24.36], [1.968, 9.358, 22.396], [5.099, 9.946, 18.405], [5.458, 2.861, 23.985], [4.014, 7.118, 17.332], [0.502, 8.486, 19.536], [5.408, 9.368, 20.321], [8.952, 4.109, 22.402], [7.216, 6.963, 24.411], [1.958, 4.108, 22.4], [5.265, 5.835, 16.457], [0.204, 4.155, 24.356], [3.707, 4.158, 24.357], [8.737, 7.58, 19.855], [3.851, 4.372, 16.465], [0.964, 4.432, 15.524], [7.09, 2.885, 15.269], [3.744, 1.495, 15.262], [8.019, 1.468, 17.787], [4.885, 0.257, 14.274], [8.257, 3.141, 13.719], [3.058, 7.84, 14.621], [6.254, 9.386, 12.166], [7.832, 9.4, 18.334], [7.326, 6.512, 19.187], [10.301, 5.906, 15.447], [8.491, 2.802, 16.464], [3.736, 9.409, 13.534], [1.927, 5.851, 19.006], [4.382, 4.712, 12.372], [5.012, 3.266, 19.511], [6.764, 6.998, 17.335], [6.957, 0.586, 16.554], [4.485, 9.777, 16.034], [4.474, 6.595, 14.641], [6.152, 4.051, 12.569], [3.511, 3.91, 13.754]]}, "run_times": ["melt and quench of 2 cells with the learned potential PET-MAD, 64 runs (167 atoms): 2,304 to 5,700 s each on 4 vCPUs (AMD EPYC, Intel Xeon).", "r²SCAN relaxation, 128 runs (167 atoms): 124 to 1,288 s each on 16 vCPUs (AMD EPYC, Intel Xeon).", "HSE06 single point, 3 runs (167 atoms): 437 to 602 s each on 16 vCPUs (AMD EPYC)."]}